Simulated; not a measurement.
{"material": "amorphous SiO₂/largely crystalline HfO₂ with an oxide layer of 75% Ho and 25% Ge", "family": "dipole layers between amorphous silica and largely crystalline hafnia", "design": {"dopant": "Ho", "codopant": "Ge", "share": 25}, "added_cations_1e14_per_cm2": {"Ge": 1.81, "Ho": 5.44}, "method": "Learned potentials made this structure. NEP89 quenched the two films, and PET-MAD relaxed them, and then, with every mass set to 25 u, melted the middle of the stack at 5000 K, held it at 3200 K for 4.5 ps, cooled it to 1400 K in 9 ps and then to 100 K, and relaxed it. r²SCAN in our DFT code at 500 eV (PAW, Γ point, dipole correction) then relaxed it for up to 12 steps, towards 0.12 eV/Å. Atoms tagged 0 stayed where the potentials put them, and those tagged 2 moved as one body. The undoped stacks' and crystalline oxides' values were calculated beforehand in our DFT code, with the same PAW files. A threshold shift is the vacuum step of a blank, which is the same stack with a layer of HfO₂, less this stack's. The learned potential is poor for open 4f shells, so it melted Y in place of Ho, and only the DFT relaxation tells the two apart. There Ho is trivalent, with its 4f electrons held in the core, so their levels are left out of the gap.", "check_against_measurements": "This method missed its check: for six elements, differences between mean shifts were 0.32 V off, where 0.25 was allowed and predicting no change gives 0.44. That supports a large change's direction, and not its size. The other quantities are unchecked. No measured shift was compared for Ge. No measured shift was compared for Ho.", "limits": "There is no silicon channel, gate metal or fixed charge, and the layer was put at the interface by hand. The potentials have no explicit long-range electrostatics. PET-MAD's energies favour large dipoles more than r²SCAN's do, so it probably exaggerates differences between layers. The slab's free faces can set its gap. The melt's height is fixed by an assumed volume for each oxide, which the added thickness mostly repeats.", "note": "This is one small glass. Its step scatters from glass to glass by 0.6 to 1.2 V, depending on the layer, so only the mean of many is a prediction. A state's shares are as our DFT code divides it among the atoms, and another division would give other shares.", "caution": "Some of these results are doubtful; see the notes after them.", "zero_of_the_shifts": "The blank only adds HfO₂ to HfO₂, which should shift nothing, yet its vacuum step lies 0.26 ± 0.05 V from that of the stack with no layer, for an unknown cause. So the zero of these shifts is unsure by about that much, and those from the blank were mostly more negative than the measured ones.", "threshold_shift_of_all_cells_V": {"mean": -0.332, "standard_error": 0.077, "cells": 127, "mean_from_the_stack_with_no_layer": -0.067}, "r2SCAN": {"vacuum_step_hafnia_less_silica_eV": -1.95, "slab_gap_eV": 3.59, "highest_filled_state_shares": {"O": 0.96, "Si": 0.01, "Hf": 0.02, "Ho": 0.01, "Ge": 0.0}, "lowest_empty_state_shares": {"O": 0.39, "Si": 0.0, "Hf": 0.61, "Ho": 0.0, "Ge": 0.0}, "threshold_shift_V": 0.342, "largest_force_left_eV_per_angstrom": 0.481, "dopants": {"Ge": {"effective_coordination_number": 3.93, "oxygen_bond_angstrom": 1.757, "share_of_its_oxygens_on_Si": 0.0, "share_of_its_oxygens_on_Hf": 0.57}, "Ho": {"effective_coordination_number": 4.51, "oxygen_bond_angstrom": 2.228, "share_of_its_oxygens_on_Si": 0.56, "share_of_its_oxygens_on_Hf": 0.36}}, "Si_O_Si_bridges": 41, "oxygens_on_one_Si": 14, "O_O_bonds": 0}, "structure_from_the_learned_potentials": {"cell_angstrom": [10.5, 10.5, 29.0], "elements": "O O O Si O Si O Si O O O Si Si O Si O Si O O Si O O O Si Si O O O Si Si O Si O Si O Si O Si O Si O O Si O Si O O O O Si O O O O O O O O O O Si O Si O Si O O O O O Si O Hf Hf O Hf O O O O O O Hf O Hf Hf O Hf O Hf O O O O O Hf Hf Hf O O Hf O Hf O O O O Hf Hf O O O Hf O O O Hf O O Hf O O O Hf O O O O O O Hf O Hf O O O Hf O O Hf O O Hf O Ho Ho O O O Ho O O O O O O O Ho O O Ho O Ge Ho Ge", "tags": "111010011010001111101001000000111001010101100100101101010011110010001110222112122122121111221112111212121121212122121122212221212111212212121221111111111111111111111", "positions_angstrom": [[2.713, 5.672, 9.858], [5.432, 2.022, 13.89], [4.874, 0.341, 9.791], [3.048, 6.274, 8.388], [5.844, 6.728, 10.259], [3.704, 4.766, 5.923], [3.866, 1.414, 7.433], [5.336, 1.002, 11.21], [0.586, 7.863, 12.172], [5.513, 8.206, 5.308], [6.369, 4.903, 11.893], [8.765, 9.824, 6.241], [5.03, 0.634, 8.25], [2.208, 0.648, 5.484], [2.711, 10.385, 11.251], [6.489, 10.384, 11.635], [5.753, 7.626, 8.923], [8.98, 9.65, 11.473], [8.186, 0.879, 9.791], [8.962, 6.721, 6.432], [4.89, 7.042, 12.869], [8.94, 5.704, 7.712], [10.147, 10.12, 5.396], [4.748, 5.724, 16.09], [7.987, 1.631, 8.228], [7.657, 6.452, 5.462], [0.04, 3.918, 8.869], [5.44, 9.821, 7.359], [5.764, 9.775, 5.752], [8.961, 4.293, 8.508], [3.285, 8.95, 11.562], [7.609, 9.961, 10.46], [0.375, 1.374, 9.039], [3.611, 1.467, 5.833], [2.461, 5.691, 5.32], [6.102, 6.536, 11.876], [8.666, 0.412, 7.431], [1.623, 0.243, 14.681], [1.766, 6.825, 7.567], [1.009, 10.381, 8.978], [6.324, 6.992, 7.506], [7.711, 4.188, 9.693], [3.268, 4.265, 10.507], [6.371, 1.542, 8.3], [6.106, 6.777, 5.9], [0.015, 0.102, 14.146], [8.414, 3.063, 7.578], [5.112, 5.533, 5.497], [2.462, 0.054, 9.65], [1.471, 6.856, 5.958], [6.877, 8.875, 9.452], [0.211, 9.152, 9.71], [4.819, 0.511, 5.156], [3.253, 4.323, 12.106], [8.879, 8.308, 6.837], [4.811, 4.052, 9.914], [3.632, 4.993, 7.544], [3.628, 3.132, 5.511], [5.359, 7.265, 16.018], [10.374, 2.628, 11.307], [0.101, 9.092, 11.326], [7.338, 7.379, 12.458], [1.202, 9.896, 5.903], [1.726, 8.403, 5.423], [6.305, 3.928, 10.59], [1.096, 9.805, 7.507], [4.09, 7.516, 8.587], [7.354, 10.024, 5.424], [6.2, 2.378, 11.16], [2.238, 3.082, 10.008], [0.645, 2.76, 9.894], [10.402, 6.494, 5.69], [4.166, 9.427, 23.41], [9.423, 9.422, 23.422], [5.313, 0.674, 23.844], [3.211, 9.394, 19.692], [1.941, 2.546, 18.116], [0.386, 2.422, 22.025], [9.884, 9.698, 18.571], [5.638, 5.926, 22.025], [5.309, 4.177, 23.839], [1.706, 5.88, 18.264], [4.162, 5.923, 23.409], [8.169, 2.422, 21.839], [5.799, 0.518, 18.28], [1.504, 0.674, 22.307], [6.984, 4.201, 20.094], [0.509, 7.705, 18.504], [5.89, 4.555, 16.234], [8.367, 5.981, 19.757], [0.389, 9.424, 22.026], [8.164, 5.926, 21.838], [1.863, 9.271, 18.272], [7.156, 6.079, 18.069], [4.435, 5.81, 17.796], [1.499, 7.673, 22.303], [5.801, 4.171, 18.275], [3.262, 2.401, 19.652], [6.974, 7.665, 20.154], [2.873, 0.679, 23.782], [0.806, 0.673, 18.13], [0.066, 7.668, 23.837], [3.118, 5.897, 19.673], [5.308, 7.674, 23.84], [4.311, 4.227, 19.78], [7.303, 0.724, 19.93], [8.127, 0.674, 23.8], [5.696, 7.698, 18.16], [4.163, 2.423, 23.412], [7.584, 2.919, 17.89], [2.912, 5.92, 21.82], [1.822, 0.674, 20.07], [1.5, 4.172, 22.304], [2.918, 9.435, 21.822], [4.333, 7.574, 19.683], [5.644, 9.427, 22.03], [8.387, 2.61, 19.794], [1.829, 7.634, 20.222], [2.869, 4.175, 23.778], [9.421, 2.42, 23.421], [0.384, 5.921, 22.021], [9.537, 4.286, 20.063], [8.123, 7.674, 23.795], [6.754, 4.174, 22.321], [0.066, 4.171, 23.839], [7.658, 0.016, 14.156], [2.916, 2.422, 21.821], [9.41, 1.047, 16.828], [2.87, 7.676, 23.772], [4.379, 0.626, 19.877], [8.305, 9.276, 19.722], [1.301, 0.226, 16.277], [9.418, 5.92, 23.42], [4.887, 2.385, 18.189], [8.123, 4.173, 23.795], [8.173, 9.432, 21.839], [0.5, 4.139, 18.589], [0.07, 0.671, 23.842], [8.052, 2.61, 14.925], [6.758, 0.675, 22.324], [8.027, 7.895, 15.336], [5.643, 2.424, 22.031], [6.753, 7.675, 22.322], [10.344, 7.75, 16.585], [6.446, 8.429, 14.058], [2.665, 7.645, 13.049], [9.541, 7.662, 19.997], [1.052, 10.468, 11.749], [7.124, 9.226, 18.096], [9.377, 9.588, 15.789], [1.793, 4.139, 20.204], [2.43, 9.399, 14.255], [6.26, 0.788, 16.375], [10.104, 2.146, 19.016], [2.197, 1.684, 14.235], [3.808, 1.021, 11.858], [4.594, 9.442, 18.018], [3.64, 3.233, 13.906], [9.766, 5.915, 18.277], [3.609, 5.247, 15.08], [9.518, 1.158, 12.597], [9.86, 3.972, 16.657], [8.777, 2.613, 16.539], [8.796, 6.18, 16.351], [6.716, 1.381, 14.804]]}, "structure_after_r2SCAN": {"cell_angstrom": [10.5, 10.5, 29.0], "elements": "O O O Si O Si O Si O O O Si Si O Si O Si O O Si O O O Si Si O O O Si Si O Si O Si O Si O Si O Si O O Si O Si O O O O Si O O O O O O O O O O Si O Si O Si O O O O O Si O Hf Hf O Hf O O O O O O Hf O Hf Hf O Hf O Hf O O O O O Hf Hf Hf O O Hf O Hf O O O O Hf Hf O O O Hf O O O Hf O O Hf O O O Hf O O O O O O Hf O Hf O O O Hf O O Hf O O Hf O Ho Ho O O O Ho O O O O O O O Ho O O Ho O Ge Ho Ge", "tags": "111010011010001111101001000000111001010101100100101101010011110010001110222112122122121111221112111212121121212122121122212221212111212212121221111111111111111111111", "positions_angstrom": [[2.74, 5.653, 9.854], [5.323, 2.118, 13.96], [4.855, 0.325, 9.784], [3.048, 6.274, 8.388], [5.89, 6.653, 10.183], [3.704, 4.766, 5.923], [3.866, 1.414, 7.433], [5.323, 0.969, 11.2], [0.612, 7.842, 12.152], [5.513, 8.206, 5.308], [6.36, 4.868, 11.877], [8.765, 9.824, 6.241], [5.03, 0.634, 8.25], [2.208, 0.648, 5.484], [2.709, 10.357, 11.223], [6.434, 10.303, 11.643], [5.758, 7.628, 8.911], [8.982, 9.648, 11.49], [8.162, 0.876, 9.787], [8.962, 6.721, 6.432], [4.924, 7.102, 12.734], [8.94, 5.704, 7.712], [10.147, 10.12, 5.396], [4.694, 5.958, 15.658], [7.987, 1.631, 8.228], [7.657, 6.452, 5.462], [0.04, 3.918, 8.869], [5.44, 9.821, 7.359], [5.764, 9.775, 5.752], [8.961, 4.293, 8.508], [3.309, 8.919, 11.455], [7.642, 9.968, 10.478], [0.344, 1.371, 9.02], [3.611, 1.467, 5.833], [2.461, 5.691, 5.32], [6.123, 6.495, 11.795], [8.666, 0.412, 7.431], [1.705, 0.312, 14.522], [1.766, 6.825, 7.567], [0.979, 10.381, 8.974], [6.324, 6.992, 7.506], [7.73, 4.157, 9.704], [3.306, 4.214, 10.407], [6.371, 1.542, 8.3], [6.106, 6.777, 5.9], [0.12, -0.141, 14.317], [8.414, 3.063, 7.578], [5.112, 5.533, 5.497], [2.429, 0.082, 9.643], [1.471, 6.856, 5.958], [6.868, 8.878, 9.475], [0.199, 9.146, 9.711], [4.819, 0.511, 5.156], [3.269, 4.222, 12.007], [8.879, 8.308, 6.837], [4.854, 4.017, 9.852], [3.632, 4.993, 7.544], [3.628, 3.132, 5.511], [5.176, 7.55, 15.556], [10.518, 2.691, 11.279], [0.064, 9.064, 11.327], [7.384, 7.354, 12.32], [1.202, 9.896, 5.903], [1.726, 8.403, 5.423], [6.318, 3.887, 10.576], [1.096, 9.805, 7.507], [4.09, 7.516, 8.587], [7.354, 10.024, 5.424], [6.179, 2.342, 11.172], [2.299, 3.051, 9.848], [0.697, 2.76, 9.833], [10.402, 6.494, 5.69], [4.331, 9.798, 22.988], [9.588, 9.794, 23.0], [5.478, 1.045, 23.422], [3.316, 9.737, 19.234], [2.096, 2.989, 17.71], [0.551, 2.793, 21.603], [9.917, 10.144, 18.082], [5.803, 6.297, 21.603], [5.474, 4.548, 23.417], [1.805, 6.285, 17.83], [4.327, 6.295, 22.987], [8.334, 2.794, 21.417], [5.926, 0.874, 17.949], [1.669, 1.045, 21.885], [7.122, 4.577, 19.664], [0.6, 8.049, 18.052], [5.948, 4.911, 15.794], [8.464, 6.357, 19.338], [0.554, 9.795, 21.605], [8.329, 6.297, 21.416], [1.916, 9.615, 17.851], [7.218, 6.453, 17.642], [4.492, 6.081, 17.378], [1.663, 8.044, 21.881], [5.928, 4.536, 17.84], [3.4, 2.778, 19.231], [7.153, 8.015, 19.798], [3.037, 1.05, 23.36], [0.972, 1.071, 17.669], [0.231, 8.04, 23.415], [3.239, 6.258, 19.234], [5.473, 8.046, 23.418], [4.459, 4.577, 19.363], [7.429, 1.086, 19.52], [8.292, 1.046, 23.378], [5.738, 8.045, 17.548], [4.328, 2.795, 22.99], [7.79, 3.369, 17.455], [3.076, 6.292, 21.398], [1.95, 1.053, 19.621], [1.665, 4.543, 21.882], [3.082, 9.806, 21.4], [4.471, 7.932, 19.152], [5.809, 9.798, 21.608], [8.544, 3.008, 19.369], [1.985, 8.005, 19.8], [3.034, 4.547, 23.356], [9.585, 2.791, 23.0], [0.548, 6.292, 21.6], [9.673, 4.662, 19.674], [8.288, 8.046, 23.373], [6.919, 4.546, 21.899], [0.23, 4.542, 23.417], [7.831, 0.358, 13.874], [3.081, 2.793, 21.399], [9.824, 1.536, 16.244], [3.034, 8.047, 23.35], [4.492, 0.978, 19.475], [8.431, 9.622, 19.326], [2.002, 0.838, 16.01], [9.583, 6.292, 22.999], [5.052, 2.718, 17.747], [8.287, 4.545, 23.373], [8.337, 9.803, 21.417], [0.613, 4.526, 18.164], [0.235, 1.042, 23.42], [8.146, 2.985, 14.532], [6.923, 1.047, 21.902], [7.773, 8.226, 15.163], [5.808, 2.796, 21.609], [6.918, 8.046, 21.9], [10.231, 8.135, 16.238], [6.445, 8.712, 13.612], [2.701, 7.706, 13.001], [9.696, 8.041, 19.555], [1.062, 10.413, 11.746], [7.249, 9.504, 17.711], [8.984, 9.956, 15.778], [1.932, 4.538, 19.778], [2.663, 9.561, 14.108], [6.84, 1.098, 16.174], [10.236, 2.55, 18.548], [1.732, 1.753, 13.662], [3.808, 0.979, 11.872], [4.709, 9.84, 17.541], [3.449, 3.18, 13.765], [9.836, 6.246, 17.861], [3.491, 5.356, 14.792], [10.006, 1.291, 12.778], [10.027, 4.408, 16.183], [8.974, 3.029, 16.099], [8.83, 6.525, 15.94], [6.868, 1.696, 14.526]]}, "notes_on_the_results": {"known_limit": "Where our DFT code holds a lanthanide's 4f shell in the core, it uses pslibrary's PAW files with an added f projector. That projector was set by agreement with VASP, so a repeat in VASP isn't wholly independent. "}, "run_times": ["melt and quench of 2 cells with the learned potential PET-MAD, 64 runs (165 atoms): 2,125 to 6,753 s each on 4 vCPUs (AMD EPYC, Intel Xeon).", "r²SCAN relaxation in our DFT code, 128 runs (165 atoms): 125 to 867 s each on 16 vCPUs (AMD EPYC, Intel Xeon).", "HSE06 single point in our DFT code, 4 runs (165 atoms): 452 to 1,089 s each on 16 vCPUs (AMD EPYC, Intel Xeon)."]}